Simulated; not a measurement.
{"formula": "Y4ScAg", "space_group": "P4/mmm", "property": "magnetic ground state among collinear orders", "method": {"name": "r²SCAN", "program": "dft", "known_error": "On metals with no moment on V to Ni or in an f shell in our tests, it told rightly whether a magnet has a net moment or is an antiferromagnet in 4 of 7, gave moments to 7 of 18 that have no magnetic order, and made weak magnets' moments several times too large. Its competing phases and elements may have used any of our builds. Put on one zero, their energies agreed within 0.13 meV per atom in nine of ten, but about one magnetic run in fifty ended in another state."}, "notes": ["The moments are spins alone, and a site's is that within a sphere whose radius is about 0.4 of its atom's shortest bond.", "A label such as Y1 counts that element's sites, in the structure's order.", "r²SCAN can give a metal moments that are too large, or that the real one lacks, and can choose the wrong order."], "caution": "Some of these results are doubtful; see the notes after them.", "structure": {"cell": {"a": 3.637, "c": 13.104}, "sites": [["Y", "2g", 0, 0, 0.3614], ["Y", "2h", 0.5, 0.5, 0.1737], ["Sc", "1a", 0, 0, 0], ["Ag", "1d", 0.5, 0.5, 0.5]], "relaxed_in": "r²SCAN", "starting_structure": "a calculated one from the Alexandria database"}, "values": {"magnetic_order": "ferrimagnetic", "kind_of_order_is_decided_in_this_method": true, "net_moment_μB_per_formula_unit": 0.71, "magnetisation_T": 0.048, "site_moments_μB": {"Y1": 0.31, "Y2": 0.11, "Sc": -0.73}, "spin_polarisation_at_fermi_level_percent": -9, "list_of_orders": [{"order": "the ground state's order (spins opposed in none of the Y1–Y1 pairs at 3.64 Å and all of the Sc–Y1 pairs at 4.74 Å)", "energy_meV_per_magnetic_atom": 0}, {"order": "spins opposed in 1/5 of the Y1–Y1 pairs at 3.64 Å and all of the Sc–Y1 pairs at 4.74 Å", "energy_meV_per_magnetic_atom": 57}, {"order": "the ground state's order (spins opposed in none of the Y1–Y1 pairs at 3.64 Å and all of the Sc–Y1 pairs at 4.74 Å) with other moments on Y and Sc", "energy_meV_per_magnetic_atom": 84}]}, "ground_state": {"method": "r²SCAN", "program": "dft", "energy_above_hull_meV_per_atom": 55}, "notes_on_the_results": {"notes": ["By their coarse meshes of k-points, the list's energies can be several meV off.", "The polarisation is averaged over about 0.1 eV, and is negative since it favours the minority spin.", "The largest moments, on Sc, are outweighed by an opposed spin that is spread over the other atoms and between them.", "This is the lowest state found from 12 collinear starts. The list's distances and energies, per Sc, are from rougher runs with fewer k-points, on the structure relaxed from parallel spins. Some spins of a parallel start turned over by themselves, so there is no relaxed parallel state to compare with. The list leaves out further states, from +157 up."]}}